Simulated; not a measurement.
{"subject": "Segregation of Ru in place of Al to the metastable form of the coincidence interface of RuAl(110) with O-terminated α-quartz SiO2(0001)", "series": ["Guests in place of Al at the metastable form of the coincidence interface of RuAl(110) with O-terminated α-quartz SiO2(0001), in which the guest changes", "Ru in place of Al at the interfaces of RuAl (CsCl type), in which the other material or the faces that meet changes"], "method": "Plane-wave PAW r²SCAN, at a cutoff of 540 eV, with no spin–orbit coupling, zero-point energy or entropy. The periodic cell has 234 sites and one guest for every 1.26 nm² of the interface, 8.4 Å from its images. Its size is fixed, and its second interface, whose atoms are held, is 13.8 Å away across the RuAl. The learned potential PET-MAD proposed forms at the interface from 73 starts. r²SCAN relaxed 7 of those forms, mostly the likeliest to be lowest. The perfect crystal, in a cell of 128 sites, was searched likewise. A guest beside a vacancy wasn't tried, and a large one may lie lower there. Nor was it tried on the sites of the SiO2 or inside that, where it may lie lower. Relaxations ran to 0.015 eV/Å, looser than the program's default, on 3 k-points with a Gaussian smearing of 0.25 eV. Each energy is a single point on 19 k-points, at a smearing of 0.15 eV, with a search for lower electronic states, extrapolated to no smearing. In those the program solves a few k-points and interpolates to the rest, which isn't its default, and the search's trials take a coarser mesh. The other cells' meshes are about as dense. The other methods are such single points on r²SCAN's lowest structures, scaled to their own volume of RuAl: PBEsol (510 eV, lengths × 0.9975) and RPBE (510 eV, lengths × 1.0131). Neighbours are an element's atoms up to 1.25 times as far as its nearest. A segregation energy is a form's energy less that of the guest's lowest form in the perfect crystal, so a negative one means that the interface binds it. Whether the guest would dissolve or precipitate isn't tested.", "known_errors": "In our tests on 6 cases at interfaces, twice the area moved the lowest segregation energy by 0.04 eV on average (8% of the mean size, and at most 0.11 eV), and the change in the work of separation by 0.07 eV on average (8% of the mean size, and at most 0.18 eV). Harder searches on other potentials found a form over 0.05 eV lower, in the bulk or at the interface, in none of 20 random cases, and on the faces in 4 of 20. None of those tests had a compound wire or SiO2. ", "lab_check": "Too few measurements could be compared to pass or fail our segregation energies at interfaces. Against the only one, a loosely measured enthalpy at Al's interface with Al₂O₃, r²SCAN bound the guest too weakly, by 57% of the measured size.", "clean_interface": {"method": "r²SCAN", "surface_cells_of_wire_and_partner": [10, 6], "angle_between_their_shortest_lattice_vectors_deg": 0.0, "wire_strain_percent": 0, "partner_principal_strains_percent": [1.1, -1.0], "wire_thickness_A": 13.8, "partner_thickness_A": 10.8, "wire_atoms_in_a_full_layer": 20, "wire_atoms_added_at_the_interface": 12, "wires_outer_layers": [{"atoms": 12, "spacing_from_the_partners_first_layer_A": 1.1}], "pairs_across_the_interface": {"Al-O": {"shortest_A": 1.73, "within_2.24_A": {"pairs_per_nm2": 11.9, "mean_A": 1.87}}, "Al-Si": {"shortest_A": 2.62, "within_2.78_A": {"pairs_per_nm2": 0.8, "mean_A": 2.62}}, "Ru-O": {"shortest_A": 2.02, "within_2.54_A": {"pairs_per_nm2": 5.6, "mean_A": 2.19}}, "Ru-Si": {"shortest_A": 2.67, "within_3.08_A": {"pairs_per_nm2": 1.6, "mean_A": 2.83}}}, "work_of_separation_J_m2": 5.75, "parted_face": "The faces keep the interface's own arrangement or number of atoms, so they aren't both perfect.", "work_of_adhesion_against_a_perfect_face_J_m2": 5.1, "work_of_parting_one_layer_within_the_wire_J_m2": 2.83, "bonds_that_the_partners_bare_face_formed_A": {"O-O": [1.45, 1.61, 1.61, 1.62, 1.62]}, "partner": "Every layer of it has distorted, by 0.16 to 1.11 Å.", "doubts": ["Some of these results are doubtful; see the notes after them."], "found_by": "learned potentials' searches over translations and the number of the wire's formula units, with the lowest forms relaxed in r²SCAN. The orientation and termination were chosen, and the interface was kept sharp.", "antisites": "The clean interface already has Ru on sites of the crystal's Al (0.5 to 2.6 Å from the plane). Sites here are named by their atoms in the clean cell. So a guest or vacancy in such an atom's place is really on the other sublattice, and its binding includes that antisite's removal, while the other element in its place restores the crystal's order.", "notes_on_the_results": {"doubts": ["It has an electronic state 0.21 eV a cell below the one in which it was relaxed."]}}, "doubts": ["Some of these results are doubtful; see the notes after them."], "in_the_perfect_crystal": [{"form": "in place of Al", "r²SCAN": {"site_without_the_guest": {"neighbours": "8 Ru at a mean 2.58 Å and 6 Al at a mean 2.98 Å", "Voronoi_volume_A3": 13.3}, "guest_to_neighbours_A": {"Ru": [2.59, 2.59, 2.59, 2.59, 2.59, 2.59, 2.6, 2.6], "Al": [2.99, 2.99, 2.99, 2.99, 2.99, 2.99]}, "guest_Voronoi_volume_A3": 13.4, "largest_move_of_the_host_A": 0.03, "guest_Bader_charge_e": 0.07, "guest_Hirshfeld_moment_muB": 1.43}, "PBEsol": {"guest_Hirshfeld_moment_muB": 1.18}, "RPBE": {"guest_Hirshfeld_moment_muB": 1.31}}], "at_the_interface": [{"form": "in place of Al, 2.6 Å from the plane", "such_places_per_nm2": 0.79, "r²SCAN": {"site_without_the_guest": {"neighbours": "10 Ru at a mean 2.67 Å and 4 Al at a mean 3.22 Å", "Voronoi_volume_A3": 14.4}, "guest_to_neighbours_A": {"Ru": [2.46, 2.55, 2.57, 2.57, 2.57, 2.64, 2.67, 2.67, 2.8, 3.07], "Al": [3.01, 3.19, 3.29, 3.63]}, "guest_Voronoi_volume_A3": 14.3, "largest_move_of_the_host_A": 0.17, "guest_Bader_charge_e": 0.04, "guest_Hirshfeld_moment_muB": 0.09, "segregation_energy_eV": -0.33}, "PBEsol": {"guest_Hirshfeld_moment_muB": 0.0}, "RPBE": {"guest_Hirshfeld_moment_muB": 0.0}}, {"form": "in place of Al, 2.6 Å from the plane", "such_places_per_nm2": 0.79, "r²SCAN": {"site_without_the_guest": {"neighbours": "9 Ru at a mean 2.67 Å and 4 Al at a mean 3.01 Å", "Voronoi_volume_A3": 14.8}, "guest_to_neighbours_A": {"Ru": [2.53, 2.55, 2.56, 2.6, 2.65, 2.69, 2.72, 2.78, 2.79], "Al": [2.84, 3.07, 3.24, 3.31], "O": [3.35, 3.65]}, "guest_Voronoi_volume_A3": 14.8, "largest_move_of_the_host_A": 0.19, "guest_Bader_charge_e": 0.0, "guest_Hirshfeld_moment_muB": 0.38, "segregation_energy_eV": 0.06}}, {"form": "in place of Al, 2.8 Å from the plane", "such_places_per_nm2": 0.79, "r²SCAN": {"site_without_the_guest": {"neighbours": "6 Ru at a mean 2.55 Å, 6 Al at a mean 2.87 Å and 1 O at a mean 3.21 Å", "Voronoi_volume_A3": 13.9}, "guest_to_neighbours_A": {"Al": [2.5, 2.68, 2.88, 2.89, 3.0, 3.04], "Ru": [2.53, 2.55, 2.56, 2.59, 2.61, 2.68], "O": [3.16]}, "guest_Voronoi_volume_A3": 13.8, "largest_move_of_the_host_A": 0.29, "guest_Bader_charge_e": -0.64, "guest_Hirshfeld_moment_muB": 0.94, "segregation_energy_eV": 0.06}}, {"form": "in place of Al, 2.8 Å from the plane", "such_places_per_nm2": 0.79, "r²SCAN": {"site_without_the_guest": {"neighbours": "6 Ru at a mean 2.56 Å, 6 Al at a mean 2.93 Å and 1 O at a mean 3.29 Å", "Voronoi_volume_A3": 14.6}, "guest_to_neighbours_A": {"Ru": [2.55, 2.57, 2.57, 2.58, 2.64, 2.66], "Al": [2.68, 2.88, 2.89, 2.95, 3.02, 3.02], "O": [3.21]}, "guest_Voronoi_volume_A3": 14.6, "largest_move_of_the_host_A": 0.21, "guest_Bader_charge_e": -0.35, "guest_Hirshfeld_moment_muB": 1.14, "segregation_energy_eV": 0.07}}, {"form": "in place of Al, 2.6 Å from the plane", "such_places_per_nm2": 0.79, "r²SCAN": {"site_without_the_guest": {"neighbours": "7 Ru at a mean 2.64 Å, 5 Al at a mean 3.14 Å and 3 O at a mean 3.83 Å", "Voronoi_volume_A3": 17.0}, "guest_to_neighbours_A": {"Ru": [2.48, 2.54, 2.57, 2.58, 2.61, 2.64, 2.7], "Al": [3.0, 3.07, 3.1, 3.13]}, "guest_Voronoi_volume_A3": 17.0, "largest_move_of_the_host_A": 0.35, "guest_Bader_charge_e": -0.03, "guest_Hirshfeld_moment_muB": 0.49, "segregation_energy_eV": 0.29}}, {"form": "in place of Al, 2.6 Å from the plane", "such_places_per_nm2": 0.79, "r²SCAN": {"site_without_the_guest": {"neighbours": "7 Ru at a mean 2.58 Å, 7 Al at a mean 3.21 Å and 2 O at a mean 3.58 Å", "Voronoi_volume_A3": 15.0}, "guest_to_neighbours_A": {"Ru": [2.51, 2.51, 2.53, 2.59, 2.64, 2.65, 2.67], "Al": [2.9, 3.05, 3.12, 3.25, 3.25, 3.39, 3.45], "O": [3.32, 3.7]}, "guest_Voronoi_volume_A3": 15.0, "largest_move_of_the_host_A": 0.18, "guest_Bader_charge_e": 0.09, "guest_Hirshfeld_moment_muB": 1.38, "segregation_energy_eV": 0.31}}, {"form": "in place of Al, 2.6 Å from the plane (the roomiest site)", "such_places_per_nm2": 0.79, "r²SCAN": {"site_without_the_guest": {"neighbours": "6 Ru at a mean 2.59 Å and 5 Al at a mean 2.98 Å", "Voronoi_volume_A3": 17.2}, "guest_to_neighbours_A": {"Ru": [2.57, 2.6, 2.6, 2.61, 2.63, 2.63], "Al": [2.87, 2.98, 3.01, 3.04, 3.08]}, "guest_Voronoi_volume_A3": 17.4, "largest_move_of_the_host_A": 0.23, "guest_Bader_charge_e": 0.03, "guest_Hirshfeld_moment_muB": 1.51, "segregation_energy_eV": 0.35}}], "lowest_form": {"segregation_energy_eV": {"r²SCAN": -0.33, "PBEsol": -0.82, "RPBE": -0.62}, "agreement": "The methods agree on the sign. In r²SCAN, PBEsol and RPBE the interface binds the guest. They span 0.49 eV, or 60% of the largest."}, "cohesion": {"method": "The cell is parted between its two materials by 13 Å of vacuum, with a dipole correction, and relaxed. The change in the work of separation is the guest's energy on the faces less that in its lowest form at the interface (Rice and Wang's measure), so a positive one strengthens it and a negative one embrittles it. This is ideal brittle parting, with no plasticity, and it matters only as far as the guest gathers there. r²SCAN relaxed 4 of the potential's forms on the faces. The two materials stay joined at the cell's second interface.", "lab_check": "This sort missed its lab check, of the sign of a guest's effect on adhesion. With the guest in the lowest form that counted on either face, r²SCAN (in some cases r²SCAN+rVV10) had the right sign in 12 of 13 cases where it lowers a measured adhesion, and in 6 of 11 where it raises one (3 of 11 before we found values on oxides' faces unsound, and stopped counting them). With the guest kept on the wire's face those were 9 of 13 and 9 of 11. Most of the measurements are loose, and a bare face can be far more reactive than a real one.", "doubts": ["The bare oxygen-rich face is far more reactive than a real one, and the lowest way of pairing its oxygens wasn't searched for.", "Some of these results are doubtful; see the notes after them."], "with_the_guest_on_the_face_of_the_wire": {"form": "in place of Al, 1.8 Å beneath the outermost plane of the face of RuAl", "r²SCAN": {"site_without_the_guest": {"neighbours": "10 Ru at a mean 2.68 Å and 3 Al at a mean 3.05 Å", "Voronoi_volume_A3": 14.4}, "guest_off_that_site_A": 0.33, "guest_to_neighbours_A": {"Ru": [2.48, 2.54, 2.54, 2.6, 2.65, 2.67, 2.68, 2.68, 2.73, 2.86], "Al": [3.29, 3.3, 3.3, 3.5, 3.65]}, "guest_Voronoi_volume_A3": 14.6, "largest_move_of_the_host_A": 0.22, "guest_Bader_charge_e": 0.11, "guest_Hirshfeld_moment_muB": 0.17, "change_in_work_function_eV": -0.03}, "PBEsol": {"guest_Hirshfeld_moment_muB": 0.01}, "RPBE": {"guest_Hirshfeld_moment_muB": 0.03}}, "with_the_guest_on_the_face_of_the_other_material": "No value is given. That parting may be the easier one.", "notes_on_the_results": {"doubts": ["In r²SCAN, PBEsol and RPBE, on the faces, the cell without the guest is magnetic, and the guest can change its moments.", "The clean RuAl parts more easily within itself, so this isn't where the joint would break, and its own atoms may also gain by staying on the other face.", "So its faces are metastable, and the value of a guest that disturbs them is unsure by up to about 2.1 eV."]}}, "structure": {"about": "The lowest form at the interface, relaxed in r²SCAN, in Å, from the guest outwards. The interface is normal to z.", "cell": [[0.0, 8.436, 0.0], [-14.914, 0.0, 0.0], [-0.378, -0.368, 24.604]], "atoms": "Ru 0.00 0.00 0.00; Ru -1.53 -0.33 1.89; Ru 1.29 -0.13 -2.20; Ru 1.40 2.14 -0.16; Ru -0.15 1.90 1.72; Ru 1.20 -2.27 -0.11; Ru 2.64 -0.01 -0.11; Ru -1.85 1.93 -0.06; Ru -1.65 -0.12 -2.10; Ru -1.72 -2.21 0.00; Al -0.23 1.99 -2.24; Ru -0.16 -2.28 2.05; Al -0.25 -2.25 -2.24; Al -3.28 -0.22 -0.06; Al 2.70 -1.51 1.90; O 1.58 -1.59 3.33; Al -0.42 4.09 -0.05; Al 2.85 2.02 -2.34; Al 2.79 -2.23 -2.26; Al -0.25 -0.13 -4.34; Al 3.44 1.66 2.11; O -2.91 0.73 3.18; O 3.19 0.17 3.02; Al -2.89 2.38 2.32; Al -3.22 1.98 -2.31; Al -3.21 -2.24 -2.21; O -1.42 2.75 3.33; Ru 1.43 4.03 1.75; Al -3.31 -2.70 2.05; Si 2.20 -0.38 4.21; Ru 4.23 -2.20 0.01; Ru 4.24 -0.12 -2.18; Ru 4.35 2.04 -0.15; Ru 1.24 4.09 -2.23; Ru 1.27 1.96 -4.32; O 1.11 0.67 4.76; Ru -1.72 4.07 -2.21; Ru -4.57 1.97 0.03; Ru 1.28 -2.20 -4.34; O 0.33 -3.76 3.34; Al 2.86 4.17 -0.44; Ru -1.70 1.98 -4.36; Ru -4.66 -0.13 -2.22; Ru -1.71 -2.24 -4.32; Al 2.81 -0.12 -4.35; Al -3.25 4.15 -0.24; Ru -4.83 -2.24 0.00; Al -3.17 -0.12 -4.31; Si -3.41 -0.40 4.23; O -4.23 -1.52 3.31; O -2.24 -1.14 5.08; Al 5.70 -0.15 -0.07; Si -0.63 3.77 4.28; Ru 3.74 -4.19 1.77; O 3.91 2.74 3.47; Al -0.21 4.10 -4.35; Al -5.65 -1.27 2.07; Al -6.20 0.00 -0.28; O 0.33 3.07 5.38; Si 0.98 1.73 5.99; O 3.10 -0.91 5.44; O -3.79 4.14 2.98; Ru 4.33 4.13 -2.33; Ru 4.28 2.00 -4.41; O -1.68 -3.70 5.04; Ru 4.27 -2.22 -4.34; Al 5.76 1.99 -2.33; Al 5.78 -2.20 -2.18; Ru 1.31 -0.14 -6.44; Al 2.75 4.10 -4.38; Al 5.86 -2.32 2.01; Ru -4.72 4.09 -2.23; Si -1.66 -2.38 5.97; Ru -1.70 -0.12 -6.44; Ru -4.70 1.98 -4.35; Al -3.19 4.09 -4.34; Al -6.24 1.76 1.91; Ru -4.68 -2.23 -4.35; Al -0.18 1.98 -6.47; O -4.35 0.41 5.26; O -0.16 -2.11 6.51; Al -0.23 -2.22 -6.47; Al -6.19 1.99 -2.18; Al -6.19 -2.22 -2.29; O 6.10 -1.14 3.26; O 3.71 -3.44 4.88; O -6.52 0.12 2.91; Al 5.79 4.20 -0.18; O -2.45 1.81 6.51; Al 5.75 -0.12 -4.36; O 0.00 1.18 7.15; Al 2.74 2.00 -6.48; O 2.45 1.97 6.60; Al -6.20 3.99 -0.11; Ru 7.10 2.00 -0.08; O 5.57 -3.79 3.01; Si 3.53 -2.35 6.04; Al 2.80 -2.25 -6.49; O -6.06 2.79 3.29; Si 4.73 3.93 4.21; Al -3.20 1.99 -6.47; Si -5.07 3.79 4.02; Al -3.16 -2.24 -6.45; Si -4.02 1.75 6.11; O -4.37 3.08 5.30; Al -6.19 -0.12 -4.30; Ru 7.20 -0.12 -2.23; Ru 7.38 -2.19 0.01; Ru 4.25 -0.11 -6.47; Ru 1.26 4.11 -6.47; Ru -1.68 4.09 -6.46; Ru -4.69 -0.13 -6.40; O 2.36 -2.84 7.04; Si -1.46 1.51 7.76; O 6.48 1.03 4.66; Si 0.91 -2.56 7.66; O -2.60 -2.68 7.25; Si 7.18 -0.27 4.01; O -5.93 -3.39 4.59; Al 5.79 4.11 -4.38; Al -0.10 -0.09 -8.46; O 5.67 3.38 5.39; Si 3.58 1.51 7.67; Al -6.18 4.10 -4.35; O -5.05 -2.05 6.66; O 5.00 1.31 6.90; Ru 7.26 4.11 -2.23; O 4.94 -2.15 6.80; Ru 7.26 1.99 -4.36; Ru 7.24 -2.22 -4.35; O -6.98 -1.07 5.19; Ru 4.28 4.09 -6.46; Si 6.15 1.94 5.95; O -2.00 0.21 8.56; O 0.99 -1.35 8.73; Al 5.73 -2.22 -6.46; Al 5.79 1.98 -6.51; Ru -4.67 4.10 -6.45; Ru 1.29 1.99 -8.64; Si -6.37 -2.42 5.81; Ru 1.27 -2.24 -8.59; Ru -1.68 1.96 -8.59; O 3.15 0.14 8.42; Al 2.77 -0.13 -8.61; Al -3.28 -0.07 -8.45; O -4.88 1.65 7.46; Ru -1.71 -2.15 -8.72; Al -6.18 1.99 -6.46; Si -4.08 -2.50 7.86; Al -6.17 -2.24 -6.47; O 0.48 -3.93 8.39; O -1.44 2.77 8.76; Al -0.21 4.08 -8.62; Ru 7.25 -0.13 -6.44; Si 2.05 -0.40 9.49; Ru 4.24 2.00 -8.59; Al 2.76 4.10 -8.51; O 3.69 2.67 8.79; Ru 4.30 -2.25 -8.67; Al -3.12 4.09 -8.51; O -4.05 -1.38 9.02; Ru -4.62 -2.26 -8.57; Ru -4.72 2.04 -8.63; Si -3.02 -0.33 9.69; Si 6.12 -2.74 7.72; Al 5.70 -0.10 -8.52; O -7.40 2.15 6.77; O 1.30 0.86 10.14; Si -0.49 3.86 9.50; Si -6.41 1.69 7.95; O -4.63 -3.88 8.49; Al -6.12 -0.15 -8.48; Ru -1.70 -0.26 -10.38; Ru 7.24 4.10 -6.46; O -7.47 -3.03 6.84; O -1.37 -3.39 10.13; Ru 0.98 -0.12 -10.77; Al -0.23 2.16 -10.64; O -6.82 0.23 8.47; Al -0.07 -2.51 -10.63; O 5.67 -4.12 8.41; O -3.89 0.88 10.32; Al 2.72 -1.95 -10.55; O 6.39 -1.67 8.91; O 2.72 -1.22 10.70; Al 5.78 4.09 -8.57; Al 2.79 1.72 -10.63; O -2.20 -1.03 10.87; O 0.31 3.15 10.71; Al -3.11 1.85 -10.59; Si 4.63 3.76 9.52; Al -6.23 4.14 -8.49; O 3.76 -3.48 10.14; Ru 7.20 -2.21 -8.58; Ru 7.30 1.94 -8.66; Ru 1.54 4.04 -10.71; O -6.47 2.75 9.17; Ru -4.69 -0.12 -10.56; Si 0.90 1.80 11.39; Ru -1.83 4.11 -10.69; Al -3.37 -2.25 -10.87; Ru 4.47 -0.14 -10.76; Si -1.61 -2.43 11.41; Si -5.49 3.92 9.70; O 6.12 0.68 10.16; Si 7.14 -0.43 9.58; Ru 4.18 4.18 -10.60; Si 3.43 -2.50 11.37; Al 5.68 2.14 -10.51; Ru -4.71 3.98 -10.47; O -4.48 3.36 10.82; Si -3.99 1.98 11.47; O 0.23 1.39 -12.24; Al -6.13 -2.28 -10.46; O 0.07 -1.78 -12.27; O 5.44 3.10 10.74; Al 5.85 -2.33 -10.89; O -2.31 2.50 -12.19; O -6.44 -3.42 10.39; O 2.48 2.60 -12.20; Al -6.25 1.91 -10.93; Ru 7.28 -0.15 -10.47; O 2.91 -2.90 -12.09; O -2.33 -2.80 -12.24; O -6.87 -0.91 10.85; O -4.66 1.88 -11.93; Si 5.95 1.72 11.38; O -4.90 -1.88 -12.06; O 4.70 -1.94 12.23; O 5.27 1.50 -12.14; Si -6.57 -2.32 11.53; Ru 7.33 4.07 -10.66; O 7.57 -2.34 -11.96; O -7.63 2.08 12.24"}, "notes_on_the_results": {"doubts": ["The clean interface is only metastable. ", "In r²SCAN and RPBE, at the interface, the cell without the guest is magnetic, which may be an artefact."]}, "run_times": ["relaxations with the learned potential PET-MAD, which propose the guest's sites, 3 runs (128 to 234 atoms): 39 to 976 s each on 16 vCPUs (AMD EPYC, Intel Xeon).", "r²SCAN relaxation, 3 runs (128 atoms): 159 to 315 s each on 8 vCPUs (AMD EPYC).", "r²SCAN single point, with a search for lower electronic states, in the DFT code (128 atoms): 33 s on one H100.", "r²SCAN single point, with a search for lower electronic states, in the DFT code, 17 runs (128 to 234 atoms): 32 to 318 s each on one H200.", "PBEsol stresses of the perfect crystal, for its lattice, in the DFT code (2 atoms): 5 s on 16 vCPUs (AMD EPYC).", "PBEsol single point, with a search for lower electronic states, in the DFT code, 6 runs (128 to 234 atoms): 25 to 146 s each on one H200.", "RPBE stresses of the perfect crystal, for its lattice, in the DFT code (2 atoms): 5 s on 16 vCPUs (AMD EPYC).", "RPBE single point, with a search for lower electronic states, in the DFT code, 6 runs (128 to 234 atoms): 22 to 157 s each on one H200.", "r²SCAN relaxation (234 atoms): 415 s on 16 vCPUs (Intel Xeon).", "r²SCAN relaxation, 18 runs (234 atoms): 19 to 154 s each on one H200."]}